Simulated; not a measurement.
{"material": "amorphous B₄₅Si₃₂N₂₃ at 2.459 g/cm³", "family": "covalent amorphous films", "design": {"base": "B", "second": "N", "second_percent": 23, "third": "Si", "third_percent": 32, "fourth": null, "fourth_percent": 0, "packing": 92}, "nominal_atomic_percent": {"B": 45.0, "N": 23.0, "Si": 32.0}, "method": "Learned potentials (NEPs) cooled 6 melts of about 100 atoms (starting temperature 3000 to 3400 K) at 6.6 to 29 K/ps, at the design's density. Of several coolings of each, the amorphous one of lowest energy was annealed by the learned potential PET-MAD. The amorphous ones were 6 from NEP89. r²SCAN+rVV10 then relaxed each glass's atoms at 0 K. Springs hindered gas molecules from forming while it was hot, and where there is Si they also hinder any O from bonding to C or H. The density is an input. So fast a quench leaves far more dangling bonds than a real film has, and the composition may really crystallise or unmix. VASP then calculated the cells in r²SCAN+rVV10 at one k-point, without spin. A cell counts as relaxed if no force is over 0.15 eV/Å. A learned potential proposes how the ions follow a strain or a field, and directions in which it slides are pinned. That can leave one cell's modulus a fifth too high. The moduli are Voigt's averages, an upper bound. Neighbours are counted within 0.4 Å of the sum of their covalent radii but not across four-membered rings, and their means are over the atoms other than hydrogen. The mean bond length averages each kind of bond's median, and leaves out bonds to hydrogen. The formation energy is from the elements' crystals and molecules, whose runs had their own cutoff and k-meshes, with no correction. The electrons' responses are plain r²SCAN's. The spectrum is of independent electrons on a finer mesh, with the empty bands raised by HSE06's shift. The index is at 633 nm, from ε∞ in a finite field, with that spectrum's dispersion. A defect's absorption can pull a cell's index below √ε∞.", "check_against_measurements": {"summary": "Against measurements on deposited films, at their measured densities, this method's mean error, and its root-mean-square error in a change, were: Young's modulus 15% high and 31% (9 cases, and 4 with no value); index 31% high and 76% (10 cases, and 7 with no value); dielectric constant κ 4% low and 23% (13 cases, and 1 with no value). Over amorphous materials of all sorts, they were 1% high and 2% for 50 bond lengths, and 1% high and 13% for 53 coordination numbers. The index did no better than predicting no change. No formation energy or thermal conductivity was compared.", "properties": {"Young's modulus": {"bar": "missed, with an error in a change of 31%, against a bar of 22% and 143% for predicting no change", "least_change_taken_as_resolved": "37%"}, "dielectric constant κ": {"bar": "missed, with an error in a change of 23%, against a bar of 15% and 40% for predicting no change", "least_change_taken_as_resolved": "27%"}, "mean bond length": {"bar": "missed, with an error in a change of 2.7% among films, against a bar of 2% and 22% for predicting no change", "least_change_taken_as_resolved": "4%"}, "mean coordination number": {"bar": "missed, with an error in a change of 13% (15% among films), against a bar of 10% and 69% for predicting no change", "least_change_taken_as_resolved": "17%"}}, "failed": {"refractive index": "an error in a change of 76%, against a bar of 3.5% and 18% for predicting no change"}}, "caution": "Some of these results are doubtful; see the notes after them.", "density_g_per_cm3": {"mean": 2.459, "standard_error": 0.0, "cells": 6}, "youngs_modulus_gpa": {"mean": 188.639, "standard_error": 3.185, "cells": 6}, "mean_coordination": {"mean": 4.133, "standard_error": 0.027, "cells": 6}, "mean_bond_length_angstrom": {"mean": 1.857, "standard_error": 0.005, "cells": 6}, "formation_energy_ev_per_atom": {"mean": -0.222, "standard_error": 0.009, "cells": 6}, "pressure_gpa": {"mean": -0.162, "standard_error": 1.234, "cells": 6}, "reuss_lower_bound_on_youngs_modulus_gpa": 166.654, "neighbours": {"B": {"B": {"number": 2.637, "median_distance_angstrom": 1.777}, "N": {"number": 0.922, "median_distance_angstrom": 1.461}, "Si": {"number": 1.056, "median_distance_angstrom": 2.055}}, "N": {"B": {"number": 1.804, "median_distance_angstrom": 1.461}, "Si": {"number": 1.261, "median_distance_angstrom": 1.751}}, "Si": {"B": {"number": 1.484, "median_distance_angstrom": 2.055}, "N": {"number": 0.906, "median_distance_angstrom": 1.751}, "Si": {"number": 1.833, "median_distance_angstrom": 2.366}}}, "notes_on_the_results": {"known_limit": "A later test found that the cells of amorphous B₄₅Si₃₂N₂₃ at 2.459 g/cm³ (a packing of 92) have partly unmixed. On average, N is 44% of the atoms in a cell's richer half and 2% in the other, where a random mix would give about 30% and 16%. The means over the cells may therefore depend on their size, and needn't be a uniform film's. ", "remarks": ["Cell 1 gave no response to a field. Its ε∞ was very uneven or far too large, as a level in the gap can make it, and is left out.", "Cell 2 gave no response to a field. Its ε∞ was very uneven or far too large, as a level in the gap can make it, and is left out.", "Cell 3 gave no response to a field. Its ε∞ was very uneven or far too large, as a level in the gap can make it, and is left out.", "Cell 4 gave no response to a field. Its ε∞ was very uneven or far too large, as a level in the gap can make it, and is left out.", "HSE06's highest filled and lowest empty levels at Γ, which may be a defect's, lie 0.86, 0.51, 0.93, 0.65 eV apart in the cells. It puts the six levels on each side of the gap 0.45 eV further apart, on average, than r²SCAN does."]}, "run_times": ["melt and quenches on learned NEPs in LAMMPS, and an anneal on PET-MAD-S 1.6, 6 runs (100 atoms): 3,768 to 6,549 s each on 4 vCPUs (AMD EPYC).", "r²SCAN+rVV10 relaxation in VASP, 6 runs (100 atoms): 401 to 1,263 s each on 16 vCPUs (AMD EPYC, Intel Xeon).", "r²SCAN response to a field in VASP, 4 runs (100 atoms): 969 to 2,543 s each on 16 vCPUs (AMD EPYC, Intel Xeon).", "r²SCAN+rVV10 force constants in VASP, 4 runs (100 atoms): 301 to 694 s each on 16 vCPUs (AMD EPYC, Intel Xeon).", "r²SCAN+rVV10 elastic constants in VASP, 6 runs (100 atoms): 505 to 1,773 s each on 16 vCPUs (AMD EPYC, Intel Xeon).", "HSE06 levels in VASP, 4 runs (100 atoms): 54 to 96 s each on 16 vCPUs (AMD EPYC, Intel Xeon).", "r²SCAN optical spectrum in VASP, 4 runs (100 atoms): 251 to 494 s each on 16 vCPUs (AMD EPYC, Intel Xeon)."]}